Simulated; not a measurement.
{"formula": "FeIn(AsO4)2", "space_group": "I-4m2", "property": "dielectric response", "method": {"name": "r²SCAN+U (U = 2.5 eV on Fe) finite displacements for the vibrations and the Born charges, by forces and Berry phases, and HSE06 perturbation theory for the electronic permittivity, at 0 K, in its magnetic order and averaged over that order's domains", "program": "dft", "known_error": "In our tests of this method on magnetic insulators in which HSE06 gave a value, most of them with a U, the electronic permittivity was typically 5% from the measured one (12 crystals, whose mean errors reached 10%), and the static one typically 7% (15, many measured at room temperature, whose mean errors reached 21%)."}, "notes": ["Perturbation theory here doesn't take r²SCAN with spin, so the electronic permittivity is HSE06's, on the same structure.", "The indices and the reflectance, at normal incidence, hold well below the gap and above the vibrations, and the polarisability is by Clausius and Mossotti's relation. A single permittivity is a mean over directions, and the single index and the reflectance follow from the mean electronic permittivity. The principal indices are listed lowest first, and the birefringence is their spread.", "Tensors have x along a and y in the plane of a and b, and a Born tensor is that of the atom at its site's listed position, with a row for each direction of the field. An element's sites are numbered in the structure's order.", "The listed frequencies are harmonic, at Γ and transverse, with each degenerate set given once. Stability away from Γ wasn't calculated.", "The static permittivity is for a cell that keeps its shape, so it leaves out any part from a piezoelectric strain.", "The remaining notes are on the crystal's structure and ground state.", "In our tests on oxides, the gap in r²SCAN with a U missed measured ones by 0.5 eV on average, and was about as often too wide as too narrow.", "r²SCAN+U can choose the wrong magnetic order, or give one to a crystal that really has none."], "structure": {"cell": {"a": 6.682, "c": 6.151}, "sites": [["Fe", "2a", 0, 0, 0], ["In", "2c", 0, 0.5, 0.25], ["As", "2b", 0, 0, 0.5], ["As", "2d", 0, 0.5, 0.75], ["O", "8i", 0.1832, 0, 0.6878], ["O", "8i", 0.3087, 0, 0.0694]], "relaxed_in": "r²SCAN+U (U = 2.5 eV on Fe)", "starting_structure": "a calculated one from the Alexandria database"}, "values": {"static_permittivity": 16.9, "electronic_permittivity": 4.1, "ionic_permittivity": 12.8, "refractive_index": 2.03, "principal_refractive_indices": [1.969, 1.969, 2.136], "birefringence": 0.167, "reflectance_below_the_gap": 0.115, "electronic_polarisability_Å3_per_formula_unit": 16.7, "static_permittivity_tensor": [[13.7, 0, 0], [0, 13.7, 0], [0, 0, 23.3]], "electronic_permittivity_tensor": [[3.88, 0, 0], [0, 3.88, 0], [0, 0, 4.56]], "born_charges_e": [{"site": "Fe", "mean": 4.32, "tensor": [[4.22, 0, 0], [0, 4.22, 0], [0, 0, 4.52]]}, {"site": "In", "mean": 3.81, "tensor": [[3.87, 0, 0], [0, 3.87, 0], [0, 0, 3.7]]}, {"site": "As1", "mean": 3.65, "tensor": [[2.96, 0, 0], [0, 2.96, 0], [0, 0, 5.01]]}, {"site": "As2", "mean": 4.08, "tensor": [[3.85, 0, 0], [0, 3.85, 0], [0, 0, 4.55]]}, {"site": "O1", "mean": -1.9, "tensor": [[-2.27, 0, -0.39], [0, -1.06, 0], [-0.24, 0, -2.38]]}, {"site": "O2", "mean": -2.06, "tensor": [[-2.98, 0, -0.82], [0, -1.14, 0], [-0.52, 0, -2.07]]}], "infrared_active_frequencies_cm-1": [117, 129, 147, 191, 191, 257, 278, 290, 328, 426, 446, 530, 757, 821, 845, 909], "permittivity_that_each_adds": [0.01, 1.29, 0.17, 4.22, 4.65, 0.02, 0.08, 0.86, 0.07, 0.0, 0.4, 0.01, 0.71, 0.18, 0.05, 0.06], "other_optical_frequencies_cm-1": [84, 201, 211, 345, 394, 482, 851, 918], "highest_polar_longitudinal_frequency_cm-1": 951}, "ground_state": {"method": "r²SCAN+U", "program": "dft", "energy_above_hull_meV_per_atom": 75, "magnetic_order": "antiferromagnetic"}, "notes_on_the_results": {"notes": ["Of the 12.8 that the ions add to the mean permittivity, 4.65 comes from the vibration at 191 cm⁻¹ (kinetic energy 62% Fe, 19% O and 12% As), 4.22 from that at 191 cm⁻¹ (40% O, 30% In, 19% Fe and 11% As) and 1.29 from that at 129 cm⁻¹ (62% Fe and 33% In). The polar vibrations' mean frequency, weighted by what each adds and taken over inverse squares, is 193 cm⁻¹.", "The lowest optical vibration's kinetic energy is 100% O, and the highest one's 100% O.", "For comparison, the crystal was relaxed again and calculated wholly in PBEsol, with a U of 3.5 eV on Fe. Its volume there is 0.5% larger. Its gap on the k-mesh is then 2.23 eV. That gives a mean electronic permittivity of 5.20 and a static one of 17.9, with the lowest vibration at 69 cm⁻¹. That relaxation, and any run in PBEsol with phonons or Berry phases, count in this record's times, but not in its values."]}, "run_times": {"this_property": ["r²SCAN+U finite-difference Γ-point phonons with their ground state (24 atoms, 48 k-points, spin-polarised): 7.5 min on 16 vCPUs (Intel Xeon).", "r²SCAN+U single point with Berry-phase polarisation, 21 runs (24 atoms, 75 k-points, spin-polarised): 16 to 67 s each on 16 vCPUs (Intel Xeon), summing to 14 min.", "HSE06 single point (24 atoms, 18 k-points, spin-polarised): 52 s on 16 vCPUs (Intel Xeon).", "HSE06 DFPT permittivity and Born charges with their ground state (24 atoms, 18 k-points, further k-points of its own for the field's response, spin-polarised): 4.4 min on 32 vCPUs (Intel Xeon).", "PBEsol+U single point (24 atoms, 32 k-points, spin-polarised): 11 s on 4 vCPUs (AMD EPYC).", "PBEsol+U single point (24 atoms, 144 k-points, spin-polarised): 12 s on 16 vCPUs (AMD EPYC).", "PBEsol+U relaxation (24 atoms, 32 k-points, spin-polarised, 6 steps): 11 s on 16 vCPUs (AMD EPYC).", "PBEsol+U single point with band energies, 2 runs (24 atoms, 144 k-points, spin-polarised): 25 s (bands at 57 k-points) and 40 s (bands at 18 k-points) on 16 vCPUs.", "PBEsol+U DFPT Γ-point phonons, permittivity and Born charges with their ground state (24 atoms, 48 k-points, further k-points of its own for the field's response, spin-polarised): 1.9 min on 16 vCPUs (Intel Xeon).", "Together these used 9.2 vCPU-hours."]}}